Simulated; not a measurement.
{"material": "EuSi₂ on Cd₂SeTe(001)", "family": "semiconductors under one contact", "design": {"semiconductor": "Cd2SeTe", "face": "(001)", "contact": "EuSi2"}, "name": "EuSi₂ on Cd₂SeTe(001)", "semiconductor": "Cd2SeTe", "semiconductor_face": "(001)", "contact": "EuSi2", "contact_structure": "ThSi₂ type", "contact_space_group": "I4_1/amd", "spin": "collinear, started from parallel moments", "terminating_element": null, "segregated_element": null, "method": "Periodic cells of alternating semiconductor and contact, each with two interfaces and its own orientation of the contact, which takes the strain. The learned potential PET-MAD chose each cell's endings and arrangement. Our DFT code then relaxed all but the semiconductor's middle in r²SCAN (PAW, 480 eV). A barrier joins r²SCAN's Fermi level to the bulk's HSE06 band edges through the electrostatic potential in that middle, with spin–orbit coupling in the valence edge. It and the interface energy are means of the cell's two interfaces. The interface energy is against the bulk semiconductor and the strained contact, whose strain energy is r²SCAN's, at the chemical potentials given, which are in the middle of any range that is left free, and against the pure element for any added atoms. What any stress in that crystal adds to their difference is taken out. The comparison with measurements doesn't test that strain energy. The interface energy with no reservoir has each cell at the potentials that favour it least, of those that the two crystals allow with the difference between the two mixed elements held as given. A relaxation has settled once its forces are under 0.12 eV/Å and the next step promises under 0.03 eV, or once they are under 0.35 eV/Å and two steps have gained under 0.03 eV.", "check_against_measurements": {"summary": "The calculated electron barriers were compared with 84 published values, for cleanly laid metals and a few silicides on 16 semiconductors, and their difference between two semiconductors under one contact was 0.42 eV off (root mean square), or 0.38 eV without two partly finished cases. Diamond, SiC, GaN and ZnO were then set aside, as their barriers had been 0.6 to 1.2 eV off in separate checks of changing the contact, and on the other eleven it was 0.30 eV off, against 0.58 eV for predicting none, with barriers that were 0.16 eV too low on average, and nearly 0.4 eV on ZnS, ZnTe and CdTe. The difference between two contacts on one III–V crystal was worse than predicting none, and so was that between two nitrides or other such compounds on Si or Ge. On Ge, counting a later comparison, six of the seven contacts that were calculated under 0.35 eV measure 0.49 to 0.60. The ordered alloys, InAs, GaSb, AlSb, AlP, BP, BAs, BeTe, CdSe, the polar faces of CdS, compound contacts on any of these but Si and Ge, hole barriers, interface energies and the effect of changing the face are unchecked.", "properties": {"electron barrier": {"bar": "missed, with an error in a change of 0.42 eV, against a bar of 0.40 and 1.50 for predicting no change, once two partly finished cases are counted", "least_change_taken_as_resolved": "0.45 eV"}}, "failed": {"a barrier's change between two contacts on one III–V crystal": "an error in a change of 0.22 eV, against a bar of 0.40 and 0.17 for predicting no change", "a barrier's change between two nitrides or other such compounds on Si or Ge": "an error in a change of 0.36 eV, against a bar of 0.40 and 0.26 for predicting no change"}}, "notes": ["every interface is clean and at 0 K; the search lets the outer 3 to 4 Å of each crystal mix, which for a reactive metal can take up most or all of the contact, as that may be only 11 Å thick", "the search is short and can miss the lowest arrangement, and the barriers have no image lowering or band bending", "the k-mesh is shifted to leave out the zone's centre, so states at a band's very edge aren't sampled; a negative barrier means that the Fermi level lies in the band, and its size is rough", "VASP supplied the band edges' small steps from the k-mesh to the true extrema, and the spin–orbit shift", "the learned potential was given Sr in place of Eu", "the two mixed elements' chemical potentials differ as the energies of formation of CdSe and CdTe do, or as nearly as the contact allows", "Cd₂SeTe is an ordered crystal, which stands for the alloy with equal parts", "a parent compound's calculated gap is 0.2 to 0.4 eV too narrow, so this crystal's is probably narrower than the real alloy's"], "caution": "Some of these results are doubtful; see the notes after them.", "electron_barrier_eV": -0.49, "hole_barrier_eV": 1.59, "hse06_band_gap_eV": 1.1, "interface_energy_J_per_m2": -1.02, "interface_energy_with_no_reservoir_J_per_m2": 0.12, "values_are": "means over the cells", "cells_without_a_result": 0, "barrier_standard_error_eV": 0.14, "barrier_standard_error_is": "from the 0.14 eV by which such a contact's cells usually scatter", "chemical_potentials_against_the_elements_eV": {"Cd": -0.55, "Se": -0.95, "Te": -0.55, "Eu": -0.88, "Si": -0.44}, "cells": [{"contact_face": "(001)", "contact_strains_percent": [5.4, 5.4], "area_angstrom2": 40.5, "formula": "Cd16Eu12Se12Si16Te8", "electron_barrier_eV": -0.49, "hole_barrier_eV": 1.59, "interface_energy_J_per_m2": -1.02, "rough_electron_barriers_at_the_semiconductors_upper_and_lower_faces_from_the_field_in_its_middle_eV": [-0.59, -0.39], "k_mesh": [4, 4, 1], "largest_force_eV_per_angstrom": 0.115, "relaxation_settled": true, "thickest_mixed_layer_angstrom": 1.7, "contact_atoms": 28, "contact_atoms_over_3.6_angstrom_from_the_semiconductors": 20, "structure_from_the_learned_potential": {"lattice_angstrom": [[4.5, 4.501, 0.0], [-4.5, 4.501, 0.0], [0.009, -0.025, 45.61]], "species": ["Si", "Si", "Si", "Si", "Eu", "Eu", "Se", "Eu", "Se", "Se", "Cd", "Cd", "Te", "Te", "Cd", "Cd", "Se", "Se", "Cd", "Cd", "Te", "Te", "Cd", "Cd", "Se", "Se", "Cd", "Cd", "Te", "Te", "Cd", "Cd", "Se", "Se", "Cd", "Cd", "Te", "Te", "Cd", "Cd", "Se", "Se", "Eu", "Se", "Eu", "Eu", "Si", "Si", "Si", "Si", "Eu", "Eu", "Si", "Si", "Si", "Si", "Eu", "Eu", "Si", "Si", "Si", "Si", "Eu", "Eu"], "cartesian_positions_angstrom": [[-0.006, 8.979, -19.646], [-0.006, 4.542, -19.646], [-0.023, 2.257, -18.818], [-0.003, 6.754, -18.353], [2.248, 4.508, -17.335], [-2.259, 4.51, -17.336], [0.005, 2.26, -16.518], [0.0, 6.751, -14.662], [2.253, 4.501, -14.2], [-2.25, 4.504, -14.199], [-1.885, 2.249, -12.664], [1.912, 2.249, -12.641], [0.007, 6.753, -11.206], [0.002, 2.256, -10.712], [-0.004, 4.68, -9.262], [-0.004, 8.832, -9.268], [2.248, 4.501, -7.833], [-2.254, 4.501, -7.833], [-2.25, 6.751, -6.324], [2.25, 6.751, -6.324], [0.0, 6.751, -4.631], [0.0, 2.25, -4.631], [0.0, 0.0, -2.94], [0.0, 4.501, -2.94], [2.25, 4.501, -1.47], [-2.25, 4.501, -1.47], [-2.25, 6.751, 0.0], [2.25, 6.751, 0.0], [0.0, 6.751, 1.693], [0.0, 2.25, 1.693], [0.0, 0.0, 3.384], [0.0, 4.501, 3.384], [2.25, 4.501, 4.854], [-2.25, 4.501, 4.854], [-2.25, 6.751, 6.324], [2.25, 6.751, 6.324], [-0.001, 6.735, 7.91], [-0.003, 2.228, 8.194], [-0.009, 4.729, 9.724], [-0.008, 8.719, 9.747], [2.24, 4.485, 11.294], [-2.255, 4.484, 11.295], [-0.007, 2.234, 11.783], [-0.009, 6.733, 13.617], [-2.257, 4.485, 14.438], [2.238, 4.482, 14.437], [-0.014, 2.23, 15.448], [0.002, 6.741, 15.916], [-2.218, 2.238, 16.744], [2.22, 2.237, 16.746], [0.001, 4.402, 17.944], [-4.5, 4.568, 17.947], [-2.266, 2.23, 19.086], [-2.248, 6.731, 19.087], [-2.248, 4.484, 20.194], [2.251, 4.479, 20.194], [-0.0, 6.739, 21.35], [-0.002, 2.238, 21.357], [-2.246, 4.496, 22.52], [2.252, 4.493, 22.52], [-4.496, 4.496, 23.623], [0.005, 4.482, 23.624], [-2.165, 6.739, 24.769], [-2.328, 2.239, 24.763]]}, "structure_relaxed_in_r2scan": {"lattice_angstrom": [[4.5, 4.501, 0.0], [-4.5, 4.501, 0.0], [0.007, -0.02, 45.377]], "species": ["Si", "Si", "Si", "Si", "Eu", "Eu", "Se", "Eu", "Se", "Se", "Cd", "Cd", "Te", "Te", "Cd", "Cd", "Se", "Se", "Cd", "Cd", "Te", "Te", "Cd", "Cd", "Se", "Se", "Cd", "Cd", "Te", "Te", "Cd", "Cd", "Se", "Se", "Cd", "Cd", "Te", "Te", "Cd", "Cd", "Se", "Se", "Eu", "Se", "Eu", "Eu", "Si", "Si", "Si", "Si", "Eu", "Eu", "Si", "Si", "Si", "Si", "Eu", "Eu", "Si", "Si", "Si", "Si", "Eu", "Eu"], "cartesian_positions_angstrom": [[-0.003, 8.932, -19.558], [-0.003, 4.58, -19.56], [-0.01, 2.257, -18.737], [-0.006, 6.758, -18.241], [2.247, 4.508, -17.33], [-2.254, 4.507, -17.33], [0.003, 2.256, -16.442], [-0.001, 6.755, -14.728], [2.249, 4.503, -14.209], [-2.251, 4.505, -14.209], [-1.88, 2.252, -12.723], [1.892, 2.253, -12.71], [0.004, 6.754, -11.207], [-0.0, 2.254, -10.722], [-0.002, 4.68, -9.288], [-0.002, 8.828, -9.29], [2.249, 4.501, -7.803], [-2.252, 4.501, -7.803], [-2.25, 6.751, -6.324], [2.25, 6.751, -6.324], [0.0, 6.751, -4.631], [0.0, 2.25, -4.631], [0.0, 0.0, -2.94], [0.0, 4.501, -2.94], [2.25, 4.501, -1.47], [-2.25, 4.501, -1.47], [-2.25, 6.751, 0.0], [2.25, 6.751, 0.0], [0.0, 6.751, 1.693], [0.0, 2.25, 1.693], [0.0, 0.0, 3.384], [0.0, 4.501, 3.384], [2.25, 4.501, 4.854], [-2.25, 4.501, 4.854], [-2.25, 6.751, 6.324], [2.25, 6.751, 6.324], [-0.0, 6.739, 7.924], [-0.001, 2.234, 8.177], [-0.004, 4.731, 9.799], [-0.004, 8.732, 9.813], [2.245, 4.487, 11.339], [-2.252, 4.488, 11.34], [-0.004, 2.236, 11.892], [-0.003, 6.736, 13.615], [-2.253, 4.484, 14.486], [2.246, 4.486, 14.486], [-0.001, 2.234, 15.41], [-0.002, 6.734, 15.911], [-2.177, 2.236, 16.738], [2.173, 2.236, 16.736], [-0.0, 4.435, 17.938], [-4.501, 4.536, 17.936], [-2.258, 2.234, 19.052], [-2.248, 6.735, 19.051], [-2.248, 4.483, 20.142], [2.253, 4.485, 20.142], [-0.002, 6.737, 21.28], [0.0, 2.237, 21.291], [-2.25, 4.49, 22.429], [2.251, 4.49, 22.429], [-4.5, 4.493, 23.512], [0.0, 4.479, 23.512], [-2.197, 6.738, 24.63], [-2.303, 2.238, 24.629]]}}], "notes_on_the_results": {"notes": ["in cell 1 the two interfaces together are rich in the semiconductor's anions, as the search could choose among a face's endings and add atoms; a real contact with fewer to draw on could have another barrier", "at electron barriers under 0.14 eV the Fermi level is inside r²SCAN's own conduction band, whose electrons may hold the barrier up", "in its cell the two crystals have mixed, so the interface isn't abrupt: the barrier there is that of the mixed layer found, and not of the contact's own crystal and face, and the interface energy includes the heat of that reaction, as far as this thin cell and short search let it go", "the search could add or remove atoms at the chemical potentials given, as if from a reservoir, and the interface energy includes what that gained; had the two crystals been their only source, with pure elements left over or the alloy's proportions shifted, the same cells would give 0.12 J/m², or less if those elements reacted in turn", "the learned potential has this contact's own cell up to 5% from r²SCAN's, so its choice of cells is less sure", "along (001) this ordered alloy is a stack of pure planes, and the search tried only three of each face's four endings, so which parent compound's layer meets the contact, and a surplus of up to a plane, may come from that limit or from only a slight preference", "the learned potential has no spin; in r²SCAN the moments were started parallel, and some may have turned over; no other start was tried, though another order may lie lower, and the real crystal may be antiferromagnetic or nonmagnetic"]}, "run_times": ["structure search with the learned potential PET-MAD, 2 runs (64 to 137 atoms): 335 to 981 s each on 16 vCPUs (AMD EPYC).", "r²SCAN relaxation in our DFT code (64 atoms): 86 s on 16 vCPUs (AMD EPYC).", "r²SCAN single point in our DFT code (64 atoms): 1,489 s on 16 vCPUs (AMD EPYC).", "r²SCAN relaxation of the bulk contact, strained and unstrained, in our DFT code (6 atoms): 533 s on 4 vCPUs (Intel Xeon)."]}